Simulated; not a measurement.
{"formula": "Ba2CaSnSe4", "space_group": "P2/m", "property": "large polarons", "method": {"name": "r²SCAN+rVV10, by Fröhlich's model and Feynman's solution of it, from the band masses, the Born charges and the vibrations at Γ, with the response to a field in r²SCAN", "program": "dft", "known_error": "In our tests on six simple semiconductors and halides, the electrons' coupling lay within 20% of the value that follows from measurements in five (listed by Devreese, arXiv:cond-mat/0004497) and was half of it in CuCl (whose measured phonon we took from memory), and holes, edges of d or f bands and compounds of Pb, Bi or Po weren't tested."}, "notes": ["Spin–orbit coupling is left out. Where an edge is made of the levels of Sn or Se, other than s levels, it can change that carrier's mass severalfold, and the other values change with the mass.", "Masses are in electron masses, at the polar phonons' energy from each band edge, and α is the Fröhlich coupling. The model leaves out short-range forces, which can trap a carrier whatever its α.", "Here k is in the reciprocal vectors of the cell that is given.", "The remaining notes are on the crystal's structure and ground state.", "The gap in r²SCAN+rVV10 is typically 20 to 30% too narrow, by our tests."], "caution": "Some of these results are doubtful; see the notes after them.", "values": {"electron_frohlich_coupling": null, "electron_polaron_binding_meV": null, "electron_polaron_mass_m_e": null, "hole_frohlich_coupling": null, "hole_polaron_binding_meV": null, "hole_polaron_mass_m_e": null, "mean_longitudinal_polar_phonon_meV": 17}, "structure": {"cell": {"a": 7.681, "b": 4.445, "c": 7.739, "beta": 109.38}, "sites": [["Ba", "1a", 0, 0, 0], ["Ba", "1f", 0, 0.5, 0.5], ["Ca", "1e", 0.5, 0.5, 0], ["Sn", "1g", 0.5, 0, 0.5], ["Se", "2m", 0.2748, 0, 0.7617], ["Se", "2n", 0.2724, 0.5, 0.2532]], "relaxed_in": "r²SCAN+rVV10", "starting_structure": "a calculated one from the Alexandria database"}, "ground_state": {"method": "r²SCAN+rVV10", "program": "dft", "energy_above_hull_meV_per_atom": 75, "magnetic_order": "none"}, "notes_on_the_results": {"notes": ["ε∞ is 6.62 and ε₀ is 35.2, and 1/ε∞ − 1/ε₀, as a mean over directions, is 0.119. The longitudinal polar modes that screen most lie between 6 and 26 meV. One mean stands for them only roughly.", "Electrons, at Γ: the conductivity mass is 0.44, and α uses ⟨√m⟩² = 0.48. Summed over the polar modes, α is 2.38, and with a mean phonon of 18 meV the length √(ħ/2mω) is 21.1 Å. The polaron is bound by 43.2 meV, and its mass is 0.76. With the band's anisotropy, the coupling is taken to add to the polaron's mass as α = 2.71 would in a round band. By direction and band, the masses run from about 0.32 to 1.4 or more, so one mass stands for them only roughly. None of these numbers for the electrons counts as a value, since in r²SCAN+rVV10 another valley at the zone-boundary point k = (0.5, 0.5, −0.5), or a flat stretch of the band, lies within 0.05 eV of their edge, and the model leaves that out.", "Holes, at the zone-boundary point k = (0.5, 0.5, 0): the conductivity mass is 0.57, and α uses ⟨√m⟩² = 0.62. Summed over the polar modes, α is 2.75, and with a mean phonon of 17 meV the length √(ħ/2mω) is 18.9 Å. The polaron is bound by 49.4 meV, and its mass is 1.1. By direction and band, the masses run from about 0.33 to 1.1 or more, so one mass stands for them only roughly. None of these numbers for the holes counts as a value, since in r²SCAN+rVV10 another valley at the zone-boundary point k = (0, 0, 0.5), or a flat stretch of the band, lies within 0.05 eV of their edge, and the model leaves that out."]}, "run_times": {"this_property": ["r²SCAN+rVV10 finite-difference Γ-point phonons with their ground state (8 atoms, 54 k-points): 59 s on 16 vCPUs (Intel Xeon).", "r²SCAN DFPT permittivity and Born charges with their ground state (8 atoms, 54 k-points, further k-points of its own for the field's response): 30 s on 16 vCPUs (AMD EPYC).", "r²SCAN+rVV10 single point with band energies, 2 runs (8 atoms, 36 k-points, bands at 105 k-points): 7 to 11 s each on 16 vCPUs (AMD EPYC).", "r²SCAN+rVV10 single point with band energies, 5 runs (8 atoms, 36 k-points): from 13 s (bands at 25 k-points) to 25 s (bands at 34 k-points) on 4 vCPUs (Intel Xeon), summing to 87 s.", "Together these used 34 vCPU-minutes."]}}